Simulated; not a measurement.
{"formula": "La2Ir3CuAs4", "space_group": "P-4m2", "property": "plasma frequency and Fermi velocity", "method": {"name": "r²SCAN", "program": "The DFT code and BoltzTraP2 26.3.1", "known_error": "In our tests on 28 metals, its plasma frequencies missed the measured ones by 13% in the median and were mostly too high, most of all in the magnets Fe and FeSn, at 1.7 and 2.6 times the measured."}, "notes": ["BoltzTraP2 interpolated the bands from 126 irreducible k-points. The sums over the Fermi surface are at 300 K, without spin–orbit coupling. The plasma frequency is Drude's, unscreened. All electrons are taken to have one mean free path λ, which isn't calculated. Correlations that make electrons heavier are left out."], "values": {"plasma_frequency_eV": 3.77, "rms_fermi_velocity_1e5_m_per_s": 4.71, "resistivity_times_mean_free_path_1e-16_ohm_m2": 17.4, "lowest_plasma_frequency_eV": 2.39, "highest_plasma_frequency_eV": 4.3, "resistivity_times_mean_free_path_along_best_axis_1e-16_ohm_m2": 13.4, "resistivity_times_mean_free_path_along_worst_axis_1e-16_ohm_m2": 43.7}, "structure": {"cell": {"a": 4.389, "c": 9.754}, "sites": [["La", "2g", 0, 0.5, 0.2511], ["Ir", "1a", 0, 0, 0], ["Ir", "2g", 0, 0.5, 0.6139], ["Cu", "1b", 0.5, 0.5, 0], ["As", "1c", 0.5, 0.5, 0.5], ["As", "1d", 0, 0, 0.5], ["As", "2g", 0, 0.5, 0.8689]], "relaxed_in": "r²SCAN", "starting_structure": "a calculated one from the Alexandria database"}, "ground_state": {"method": "r²SCAN", "program": "dft", "energy_above_hull_meV_per_atom": 42, "magnetic_order": "none"}, "notes_on_the_results": {"notes": ["The plasma frequency is 4.30 eV in the ab plane and 2.39 along c, with a root mean square of 3.77. On their own k-mesh, these sums have 0.46 states per eV and atom at the Fermi level.", "The resistivity times λ is 13.4 × 10⁻¹⁶ Ω m² in the ab plane and 43.7 along c, with a harmonic mean of 17.4."]}, "run_times": {"this_property": ["r²SCAN single point with band energies (10 atoms, 256 k-points, bands at 50 k-points): 25 s on 4 vCPUs (AMD EPYC).", "r²SCAN single point with band energies, 2 runs (10 atoms, 256 k-points): 15 s (bands at 126 k-points) and 33 s (bands at 320 k-points) on 16 vCPUs (AMD EPYC).", "BoltzTraP2, band interpolation and Boltzmann transport, 2 runs (10 atoms, 5 bands): 5 s (50 irreducible k-points) and 5 s (126 irreducible k-points) on 4 vCPUs (AMD EPYC).", "Together these used 15 vCPU-minutes."]}}